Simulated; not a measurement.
{"formula": "CaMn2Ga9", "space_group": "P6/mmm", "property": "magnetocrystalline anisotropy and orbital moments", "method": {"name": "r²SCAN with spin–orbit coupling, in the projected form, by second variation, summed by tetrahedra", "program": "dft", "known_error": "On 20 ferromagnetic metals in our tests, given their measured structures and orders, it had the measured easy direction for 16 and the anisotropy constant within a factor of two for 10, but another order can reverse its sign. r²SCAN has no unique form for spins that can tilt. On 60 random magnets with small cells, in the DFT code but with smearing, older PAW data and coarser k-meshes, the spin–orbit part in its multicollinear form, which we trust less, differed from the projected form's by a median of 21%, and had the other sign for 6. In the projected form, second variation came within 10% of self-consistent runs for 56 of the 58 of those that had both."}, "notes": ["The anisotropy is for 0 K, and includes the dipolar energy. We haven't tested the orbital moments against measurements.", "The remaining notes are on the crystal's structure and ground state.", "r²SCAN can give a metal moments that are too large, or that the real one lacks, and can choose the wrong order."], "values": {"anisotropy_constant_MJ_per_m3": -0.023, "anisotropy_energy_meV_per_magnetic_atom": -0.016, "easy_plane_at_right_angles_to": "c", "direction_is_clear_of_the_k_point_error": false, "orbital_moments_μB": {"spins along c": {"Mn": 0.014}, "spins along a": {"Mn": 0.016}}}, "structure": {"cell": {"a": 8.115, "c": 3.712}, "sites": [["Ca", "1a", 0, 0, 0], ["Mn", "2c", "1/3", "2/3", 0], ["Ga", "3f", 0.5, 0, 0], ["Ga", "6m", 0.2024, 0.4048, 0.5]], "relaxed_in": "r²SCAN", "starting_structure": "a calculated one from the Alexandria database"}, "ground_state": {"method": "r²SCAN", "program": "dft", "energy_above_hull_meV_per_atom": 109, "magnetic_order": "antiferromagnetic"}, "notes_on_the_results": {"notes": ["In the calculated order, spins are parallel out to 3.71 Å, and opposed in all of the Mn–Mn pairs at 4.69 Å and in all at 5.98 Å. The real crystal's pattern can be another.", "Spin–orbit coupling is added to the collinear state by second variation. In r²SCAN the spin moments within atomic spheres are Mn ±2.31 μB.", "The spins come out lying in the plane at right angles to c. Along c they cost 0.0155 meV per magnetic atom more, so K = −0.023 MJ/m³, to within about 0.048 from the k-points and how they are summed. K is too near its error, so which direction is easier isn't settled.", "In meV per magnetic atom, the energy along a less that along c is made of −0.039 from spin–orbit coupling in second variation with smearing, +0.003 from removing the smearing and +0.021 from the dipolar fields between the atoms (without a sample's shape). Half the change in each element's spin–orbit energy is Ca +0.000, Mn +0.000, Ga −0.039. That splits what two elements cause together equally between them, and would add up to the first part if second order were exact.", "Orbital moments are means over a site's atoms, projected on orthogonalised (Löwdin) atomic orbitals, in second variation, and positive where parallel to the atom's spin.", "The dipolar part is summed over the spin density of the run without spin–orbit coupling. It leaves out each atom's field on itself, taking an atom to be all the points that lie nearest to it. With touching spheres as the atoms, it would be +0.0228 meV per magnetic atom, in place of +0.0206.", "In its projected form, r²SCAN sees the spin density only along the direction that is being tested, so a tilt of the spins away from that direction has no exchange field.", "The finest k-mesh has 6,750 points. The directions' energies are summed on it by tetrahedra, which have no smearing but converge more slowly with the k-mesh. The density, the spin and orbital moments and the elements' shares have a Gaussian smearing of 0.1 eV. The PAW data and the cutoff, of 528 eV, are the defaults of the DFT code."]}, "run_times": {"this_property": ["r²SCAN single point (12 atoms, 250 k-points, spin-polarised): 2.8 min on 4 vCPUs (Intel Xeon).", "NumPy and SciPy, dipolar sum over the spin density: 33 s on 4 vCPUs (Intel Xeon).", "r²SCAN single point with force-theorem magnetic anisotropy, continued from the converged state, 2 runs (12 atoms, 250 k-points, spin-polarised): 21 min (2,000-point k-mesh for the non-self-consistent bands) and 27 min (6,750-point k-mesh for the non-self-consistent bands) on 4 vCPUs (Intel Xeon).", "Together these used 3.5 vCPU-hours."]}}